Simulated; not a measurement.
{"step": "C2* → 2 C*", "face": "HfSi(210)", "about": "Part of a network of reactions for the thermal atomic layer deposition of HfSi on itself. The slab was cut from the crystal at rev-vdW-DF2's lattice (a = 6.878, b = 3.778, c = 5.234 Å), and is 6.0 Å thick, with its lowest 42% of atoms held and Si outermost. In rev-vdW-DF2 it had the lowest surface energy of 39 endings of 9 low-index faces that aren't polar, each in its smallest cell, at chemical potentials midway between those of the film's equilibria with its two neighbouring solids. In rev-vdW-DF2's tests of this slab with Cl, CO and an adatom, a finer k-mesh than the energies' moved an energy of adsorption by up to 0.004 eV (0.2%), a wider cell (where the site was the same) by 0.009 eV (0.5%), and more held layers by 0.07 eV (4.1%), where the percentages are of those energies' mean size.", "method": "Plane-wave PAW DFT in our DFT code. rev-vdW-DF2 made the structures and vibrations, from starts that learned potentials proposed, and r²SCAN+rVV10, optB88-vdW and RPBE are single points on those structures. optB88-vdW is close kin to rev-vdW-DF2, so their agreement shows little, and RPBE has no dispersion, so it binds large fragments too weakly. A star marks what is adsorbed. Each fragment is alone in its cell on a clean face, where a film that grows is crowded and rough. Energies are electronic, with no zero-point energy unless they say so. The slab is Hf24Si24, with its lowest 20 atoms held, in a cell of 1.07 nm² by 20 Å, with a dipole correction. Its k-mesh is 2×2 shifted for structures and 3×3 for energies, which are extrapolated from a Gaussian smearing of 0.2 eV. Each energy had a search for lower electronic states. rev-vdW-DF2's also tested for a magnet, and the other methods have spin only where it found one. Wavenumbers are with the slab held still, so by the reduced mass the stretch of a bond to one of its atoms is too low, by up to about half where that atom is much the lighter. Reactants and products are each at their lowest found, and apart, from runs that aren't among those timed here. Atoms count as bonded within 1.22 times the sum of their covalent radii plus 0.1 Å, and hollows of different stacking aren't told apart.", "search": "The learned potential PET-MAD began 18 scans and 40 guesses with the bonds half made, and refined the lowest, which it also tried at 24 other places. Another learned potential climbed from 32 copies of the lowest tops. DFT tried 1 of the lowest paths, and a lower one may exist. Moves between sites and conformers are taken to be faster than the step. One calculator jumped between all these structures, which is the likely cause of any warning on its trajectory's energy.", "known_errors": ["Against 15 barriers of small molecules on Ru, Rh, Ir and NiAl, derived from measurements (three are those of functionals that match molecular beams, one of them RPBE), the mean absolute error was 0.41 eV (46% of the mean size) in rev-vdW-DF2, 0.50 (55%) in r²SCAN+rVV10, 0.35 (39%) in optB88-vdW and 0.16 (18%) in RPBE. On average rev-vdW-DF2 put the 7 from the gas 0.56 eV (77%) too low, the 5 splittings on the surface 0.29 eV (31%) too low and the 3 recombinations 0.28 eV (22%) too high. In rev-vdW-DF2, 29 differences between them of over 0.2 eV (0.87 on average) were 58% off, and 86% had the right sign. So rev-vdW-DF2 missed our pass mark (0.2 eV and 25%, with differences under 50% off and 85% right in sign). RPBE met it. Trends between faces are barely tested. No measured case had a halogen, a precursor or a large ligand, or was on Mo or a silicide.", "No measured case had B, Si, P, a bare cluster or a C–C scission, and the error in an energy of formation grows with each atom.", "A random 162 steps were searched again on PET-MAD alone, about three times as hard and from another seed. In rev-vdW-DF2 its top was over 0.1 eV lower (about 14% of a typical barrier) in 24, and that much higher in 11. Only 10 of the lower ones were converged saddles that lead to the products, and those were at most 0.5 eV lower.", "As a test of the program alone, VASP made r²SCAN+rVV10 single points on the same structures for 1099 steps of smaller fragments without spin. Its barriers differed from our DFT code's by a mean 0.004 eV (0.6% of their mean size), and by at most 0.03."], "outcome": "The top is a saddle that was converged on DFT's forces, with a negative curvature along its mode. DFT relaxations from its two sides gave the structures before and after it. Those could stop at 0.05 eV/Å, so either may be a shelf and no true minimum.", "top_above_the_reactants_eV": {"rev-vdW-DF2": 1.67, "r²SCAN+rVV10": 1.93, "optB88-vdW": 1.54, "RPBE": 1.75, "range": "0.39 eV, 23% of their mean size (0.39 eV without RPBE)"}, "reaction_energy_eV": {"rev-vdW-DF2": 0.84, "r²SCAN+rVV10": 1.08, "optB88-vdW": 0.7, "RPBE": 1.08, "range": "0.38 eV, 41% of their mean size (0.38 eV without RPBE)", "signs": "agree"}, "rates": {"about": "By transition-state theory, at kT/h over the highest in free energy of the top and the two sides, with no tunnelling, diffusion or count of equivalent paths. Where two fragments meet, a constant is per site, and is to be multiplied by both coverages. The adsorbate's atoms vibrate harmonically on a rigid slab, with imaginary modes and those under 50 cm⁻¹ raised to that, which understates the entropy of what is loosely bound.", "°C": [200, 300, 400], "forward": {"rev-vdW-DF2_zero_point_change_to_the_top_eV": -0.09, "rev-vdW-DF2_prefactor_over_the_top_at_300_°C_per_s": "1.5e+13", "log10_rate_constant_per_s": {"rev-vdW-DF2": [-3.8, -0.7, 1.4], "r²SCAN+rVV10": [-6.5, -3.0, -0.6], "optB88-vdW": [-2.4, 0.4, 2.3], "RPBE": [-4.7, -1.5, 0.8], "range": [4.1, 3.4, 2.9], "range_without_RPBE": [4.1, 3.4, 2.9]}}, "backward": {"rev-vdW-DF2_zero_point_change_to_the_top_eV": -0.05, "rev-vdW-DF2_prefactor_over_the_top_at_300_°C_per_s": "1.1e+13", "log10_rate_constant_per_s": {"rev-vdW-DF2": [4.7, 6.2, 7.3], "r²SCAN+rVV10": [4.5, 6.1, 7.2], "optB88-vdW": [4.5, 6.1, 7.2], "RPBE": [6.4, 7.6, 8.5], "range": [1.9, 1.5, 1.3], "range_without_RPBE": [0.2, 0.1, 0.1]}}}, "in_rev-vdW-DF2": {"apart": {"C2*": "C to 2 Hf and 1 Si (×2)", "C*": "C to 4 Hf and 1 Si"}, "along_the_path": {"before": {"eV_against_the_top_on_the_structures_mesh": -0.96, "parting_C1–C2_Å": 1.43, "bonded": "C to 4 Hf and 1 Si; C to 3 Hf and 2 Si"}, "top": {"eV_against_the_top_on_the_structures_mesh": 0.0, "parting_C1–C2_Å": 2.42, "bonded": "C to 4 Hf and 2 Si; C to 2 Hf and 1 Si"}, "after": {"eV_against_the_top_on_the_structures_mesh": -0.59, "parting_C1–C2_Å": 3.06, "bonded": "C to 4 Hf and 2 Si; C to 2 Hf and 2 Si"}}, "at_the_top": {"bonds_to_the_slab_Å": {"C1–Si(s)": [2.02, 2.17], "C1–Hf(s)": [2.23, 2.46, 2.5, 2.67], "C2–Si(s)": [1.81], "C2–Hf(s)": [2.1, 2.27]}, "bader_charge_e": -3.45, "bader_charges_e": {"C1": -1.81, "C2": -1.64}, "work_function_eV": {"clean": 4.4, "with_it": 4.7}, "d_band_centre_of_the_bonded_atoms_when_clean_eV": 1.43, "largest_move_of_a_slab_atom_Å": 1.45, "wavenumbers_cm-1": "213 230 307 407 544 734", "structure_Å": "C1 0.00 0.00 -0.57; C2 -0.07 1.93 0.90; Hf(s) 0.07 0.20 -2.78; Si(s) 2.16 -0.18 -0.72; Hf(s) 0.66 -2.40 -0.88; Hf(s) -1.59 2.14 -0.78; Hf(s) -2.24 -1.01 -0.46; Si(s) -0.79 0.31 1.27; Hf(s) 1.54 2.47 -0.35"}}, "doubts": ["Some of these results are doubtful; see the notes after them."], "notes_on_the_results": {"doubts": ["C* moves an atom of the slab by 0.99 Å, so it doesn't simply lie on the face as that was cut.", "On a rigid slab the saddle has no imaginary mode, so its lowest one is left out of the rates.", "The top moves an atom of the slab by 1.45 Å, so it doesn't simply lie on the face as that was cut."]}, "run_times": ["a search for a fragment's poses with the learned potential PET-MAD (50 atoms): 72 s on 16 vCPUs (AMD EPYC).", "a search for a step's saddles with the learned potential PET-MAD (50 atoms): 182 s on 16 vCPUs (Intel Xeon).", "rev-vdW-DF2 search for a saddle and its ends in our DFT code, with the learned potential PET-MAD choosing the steps (50 atoms): 1,200 s on 16 vCPUs (Intel Xeon).", "rev-vdW-DF2 relaxation of a slab in our DFT code (48 atoms): 69 s on 16 vCPUs (Intel Xeon).", "rev-vdW-DF2 single point on a slab in our DFT code, with a search for lower electronic states, 3 runs (48 to 50 atoms): 19 to 487 s each on 16 vCPUs (AMD EPYC, Intel Xeon).", "r²SCAN+rVV10 single point on a slab in our DFT code, with a search for lower electronic states, 2 runs (48 to 50 atoms): 114 to 219 s each on 16 vCPUs (AMD EPYC, Intel Xeon).", "optB88-vdW single point on a slab in our DFT code, with a search for lower electronic states, 2 runs (48 to 50 atoms): 36 s each on 16 vCPUs (AMD EPYC, Intel Xeon).", "RPBE single point on a slab in our DFT code, with a search for lower electronic states, 2 runs (48 to 50 atoms): 28 to 105 s each on 16 vCPUs (AMD EPYC, Intel Xeon).", "searches for saddles and their ends with a learned potential, and not DFT (50 atoms): 12 s on one shared H100.", "rev-vdW-DF2 force constants of an adsorbate by finite differences in our DFT code (50 atoms): 199 s on 16 vCPUs (Intel Xeon)."]}